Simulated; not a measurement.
{"formula": "Y2V4Fe3C3", "space_group": "C2/c", "property": "relaxed structure and formation energy", "method": {"name": "r²SCAN", "program": "dft", "known_error": "On magnetic metals in our tests, it missed measured formation enthalpies by 0.08 eV per atom and volumes by 2% on average. Its competing phases and elements may have used any of our builds. Put on one zero, their energies agreed within 0.13 meV per atom in nine of ten, but about one magnetic run in fifty ended in another state."}, "notes": ["A learned potential took the relaxation's first steps, and DFT finished it. No distortion of lower symmetry was looked for, except any that an order of spins or orbitals brings, so the crystal may be unstable against one.", "The hull is built from a list of measured and predicted phases of these elements, in the same method. Most of those were relaxed by a learned potential and then loosely by DFT, which in a few left the potential's cell as it was.", "In our tests the cohesive energies of 22 transition metals missed by 0.4 eV per atom on average, and a compound carries its elements' errors in proportion.", "The states at the Fermi level are averaged over about 0.1 eV.", "A label such as V1 counts that element's sites, in the structure's order.", "Our list of phases has no other structure of this formula, so none was compared.", "r²SCAN puts the magnetic metals Cr, Fe and Co too low in energy beside many of their compounds, so one that has been made can seem unstable, most of all where that element is among its competing phases. In our tests, the formation energies of CoSb, Co₂P, Zr₂Co, HfCo₂, FeGe, FeSi and Cr₃Si lay about 0.1 to 0.2 eV per atom above measured ones, but those of Pt's alloys with Cr or Fe (CrPt₃, FePt, FePt₃ and Fe₃Pt) lay about as far below.", "r²SCAN can give a metal moments that are too large, or that the real one lacks, and can choose the wrong order."], "caution": "Some of these results are doubtful; see the notes after them.", "structure": {"cell": {"a": 9.124, "b": 5.281, "c": 13.541, "beta": 103.24}, "sites": [["Y", "8f", 0.039, 0.0812, 0.8758], ["V", "8f", 0.1097, 0.4063, 0.0787], ["V", "8f", 0.2287, 0.4214, 0.4213], ["Fe", "4e", 0, 0.4192, 0.25], ["Fe", "8f", 0.249, 0.1628, 0.25], ["C", "4c", 0.25, 0.25, 0], ["C", "8f", 0.0894, 0.2683, 0.4999]], "relaxed_in": "r²SCAN", "before_relaxation": {"source": "a calculated one from the Open Quantum Materials Database", "space_group": "C2/c", "cell": {"a": 9.087, "b": 5.255, "c": 13.393, "beta": 103.42}, "sites": [["Y", "8f", 0.0383, 0.0816, 0.8743], ["V", "8f", 0.1107, 0.4069, 0.0808], ["V", "8f", 0.2275, 0.4209, 0.4192], ["Fe", "4e", 0, 0.4188, 0.25], ["Fe", "8f", 0.2492, 0.1623, 0.2498], ["C", "4c", 0.25, 0.25, 0], ["C", "8f", 0.089, 0.2666, 0.4999]]}}, "values": {"formation_energy_eV_per_atom": -0.349, "energy_above_hull_meV_per_atom": 53, "cohesive_energy_eV_per_atom": 5.66, "band_gap_eV": 0.0, "states_at_fermi_level_per_eV_per_atom": 0.57, "unenhanced_sommerfeld_coefficient_mJ_per_K2_per_mol_of_atoms": 1.33, "density_g_per_cm3": 6.12, "volume_Å3_per_atom": 13.23, "magnetic_order": "ferrimagnetic", "kind_of_order_is_decided_in_this_method": false, "net_moment_μB_per_formula_unit": 4.76, "dimensions_of_bonding": 3, "is_polar": false, "nearest_neighbours_Å": {"V–C": 2.01, "Y–C": 2.42, "Fe–Fe": 2.63}, "neighbours": {"Y": "3 C (1 at 2.42 and 2 at 2.47 Å), 8 V at 3.03 to 3.18 Å, 6 Fe at 3.07 to 3.16 Å and 2 Y at 3.32 and 3.70 Å", "V1 and V2": "3 C at 2.01 to 2.02 Å, 3 Fe at 2.69 to 2.74 Å, 5 V at 2.75 to 3.09 Å and 4 Y at 3.03 to 3.18 Å", "Fe1 and Fe2": "4 Fe at 2.63 to 2.64 Å, 4 V at 2.69 to 2.74 Å and 4 Y at 3.07 to 3.16 Å", "C1 and C2": "4 V at 2.01 to 2.02 Å and 2 Y at 2.42 to 2.47 Å [CV₄Y₂ octahedron, angles 84 to 100°]"}, "lowest_mixture_of_other_formulas": [{"formula": "VFe3", "space_group": "Immm", "share_of_atoms": 0.333, "formation_energy_eV_per_atom": -0.115, "structure_is_from": "our own calculations"}, {"formula": "Y2C", "space_group": "R-3m", "share_of_atoms": 0.25, "formation_energy_eV_per_atom": -0.418, "structure_is_from": "the Materials Project"}, {"formula": "V6C5", "space_group": "P3_112", "share_of_atoms": 0.229, "formation_energy_eV_per_atom": -0.662, "structure_is_from": "the Materials Project"}, {"formula": "V2C", "space_group": "Pnma", "share_of_atoms": 0.188, "formation_energy_eV_per_atom": -0.572, "structure_is_by_analogy": true}], "energy_above_that_mixture_meV_per_atom": 53}, "notes_on_the_results": {"notes": ["Through its 3 C, Y shares edges with 1 Y and 2 V, and corners with 1 Y (Y–C–Y 180°) and 8 V. Through its 3 C, each V shares edges with 1 Y and 2 V, and corners with 4 Y and 5 V (V–C–V 94 to 180°). That count leaves out Fe.", "The formation energy is relative to hcp Y (ferromagnetic in r²SCAN, unlike the real metal; the moments lower that metal by about 40 meV per Y atom), bcc V, ferromagnetic bcc Fe and graphite.", "The V₂C in the mixture lies 9 meV per atom below a measured form, which is in space group Pbcn (COD 1533881).", "The magnetic order is undecided, since the lowest states are too close to rank with confidence."]}, "run_times": {"relaxation_and_ground_state": ["The learned potential PET-OMat, first guess at the structure, which DFT may not use (24 atoms): 8 s on 4 vCPUs (AMD EPYC).", "r²SCAN single point, 2 runs (24 atoms, spin-polarised): 36 s (36 k-points) and 90 s (160 k-points, light settings) on 16 vCPUs (Intel Xeon).", "r²SCAN relaxation, 3 runs (spin-polarised): from 67 s (24 atoms, 144 k-points, 6 steps) to 2.0 min (48 atoms, 72 k-points, 7 steps) on 16 vCPUs (Intel Xeon), summing to 4.3 min.", "r²SCAN single point, 24 runs: from 14 s (24 atoms, 160 k-points, light settings) to 2.7 min (24 atoms, 160 k-points, spin-polarised, light settings) on 16 vCPUs, summing to 31 min.", "r²SCAN single point with band energies (24 atoms, 300 k-points, bands at 203 k-points, spin-polarised): 2.6 min on 16 vCPUs (Intel Xeon).", "Together these used 11 vCPU-hours."]}}